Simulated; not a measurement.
{"property": "capture of carriers at a defect's level", "host": "bixbyite In₂O₃", "formula": "In2O3", "space_group": "Ia-3", "defect": "Ti on a site of In next to a vacancy of In", "symbol": "Ti_In–v_In", "level": "(+2/+1)", "lies_on": "site 1 of In's 2 kinds (6 O at a mean 2.18 Å in the crystal) and site 2 of In's 2 kinds (6 O at a mean 2.19 Å in the crystal)", "series": ["Capture at the levels of Ti_In–v_In in bixbyite In₂O₃", "Capture at the (+2/+1) level of Ti_In in bixbyite In₂O₃, alone and with a neighbouring defect", "Capture at the (+2/+1) level of v_In in bixbyite In₂O₃, alone and with a neighbouring defect"], "method": "Every value is calculated by DFT, and not measured, in our plane-wave PAW DFT code. Each is under its method's name: the screened hybrid HSE06; DD-r²SCAN, which is r²SCAN with a share of 1/ε∞ = 0.232 of unscreened exact exchange; the middle-range hybrid HISS; or plain r²SCAN, whose gap is too narrow. The cell has 160 sites, on r²SCAN's lattice, with one mean-value k-point and smooth cutoffs centred on 510 eV (HSE06 and HISS) and 540 eV (DD-r²SCAN and r²SCAN). Each charge's start came from a search of many sites, shapes and spins in r²SCAN and HSE06, on an earlier build. HSE06 relaxed those starts. To find two states that a downhill path joins, one charge's structure is then given the other charge and relaxed. Each method relaxed both states at those spins, and followed each along the line through the minima, with closed shells kept unpolarised. Lower electronic states were searched for at both minima's structures, and not at the other points. The points take a looser SCF tolerance than the default, which moved a test's energy by under 0.2 meV. Where the carrier leaves its orbital on the defect, the difference of the two curves is extended as a straight line. Levels have Kumagai and Oba's correction (Phys. Rev. B 89, 195205), and count from that method's own band edges. The ions beyond the cell are added, as a second vibration that a point charge displaces, to the relaxation energies, Huang–Rhys factors, light, barriers and cross-sections. Cross-sections follow Alkauskas, Yan and Van de Walle (Phys. Rev. B 90, 075202), on each method's anharmonic curves. All take HSE06's electron–phonon coupling with the bands within 26 meV of the edge, uncorrected for the cell's charge, and a point charge's Sommerfeld factor at HSE06's harmonic mean mass. That analysis is by our own code. There is no spin–orbit coupling, dispersion term, vibrational entropy or narrowing of the gap by vibrations.", "lab_check": {"result": "This kind missed most of the marks that were set before it was compared with measurements. Only its levels passed. The figures are HSE06's, mostly for Si, Ge and GaN, and no gate oxide or silicon nitride was checked.", "levels": "Passed in HSE06 and DD-r²SCAN, and missed in the other two. 55 of 57 were found, and missed by 0.13 eV on average (10% of the gap), and by up to 0.67. DD-r²SCAN's missed by 0.13, HISS's by 0.18 and r²SCAN's by 0.28. Differences within a host missed by 0.14 eV, which is 90% of their mean size, though those over 0.2 eV had the right sign in 93% of pairs. The only three in oxides (Ga₂O₃ and ZnO) were all about 0.4 eV too shallow (34 to 71% of their depth). HSE06's gaps of GaN and AlN are 8% too narrow, and the other hybrids' 5 to 16% too wide. Oxides' gaps may be further off.", "relaxation_energies": "Missed. 20 were too large by 0.17 eV on average (53% of the measured mean), as an offset and not a factor, and the other hybrids' were larger still. In GaN about 0.07 eV of that comes from how the measured ones are defined. Changes within a host were good to 28%, and those over 0.1 eV had the right sign in 96% of pairs. Ten phonon energies were 37% too low, largely as they leave out the ions beyond the cell.", "light": "Missed. All 16 energies were too low, by 0.45 eV on average (17%; DD-r²SCAN's missed by 12% and HISS's by 11%) and by up to 1.3 in ZnO, though changes over 0.2 eV within a host all had the right sign. Ten widths in GaN were within 11% on average, but their order was unreliable.", "cross_sections": "Missed badly. 30 of 44 got a value. The 16 that release under three times their relaxation energy were off by a median factor of 10, and by up to 10⁵. The other 14 were off by a median factor of about 6,000, and by up to 10¹⁰ or more, nearly all too low, as were all 7 at attractive centres.", "barriers": "Missed. The cross-sections' own had a value for only 11, which missed by 0.02 eV on average, or as much as their size. Of the 16 classical barriers on the curves, 8 were under 0.1 eV, and the rest were 0.12 to 2.3 eV. So a high barrier or a small cross-section here doesn't show that the real capture is slow."}, "known_error": "A random sample, of 69 levels of 25 defects, was repeated in HSE06 in a cell about twice as large, at one k-point. In gaps over 2 eV the levels moved by 0.3% of the gap on average, the relaxation energies by 1.5% of their mean and the barriers by 5% of theirs. In narrower gaps those were 1.3%, 7% and 27%, the last mostly in a few cases. Cross-sections typically moved under twofold, but at worst by over 10⁵ (in Ge). By the later, fuller set of those repeats, about one in nine distances between the minima, and one in seven Huang–Rhys factors, moved by 10% or more. Searching 26 crossings in all coordinates changed their barriers by about 20% of their mean, and lowered 5 by over 0.1 eV. In a small cell, VASP's HSE06 repeated 172 sums of the two relaxation energies to 0.3% of their mean in the wider gaps, and to 0.5% in the narrower. In one more it ended in another electronic state, and was 55% higher. A barrier that rests on an extended curve is rough. Searching 61 defects again, with three times the random moves, found a lower state at 7 of their 183 stable charges (4%).", "definitions": "Q is the mass-weighted distance along the straight line from the higher charge's minimum (x = 0) to the lower's (x = 1). A charge's relaxation energy is its energy at the other's structure above its own minimum. Its phonon energy is from the cell's curvature along Q about that minimum, and its Huang–Rhys factor counts the phonons in its relaxation. A barrier on the curves is the least classical energy at which the two states meet, with the carrier at its band's edge. Tunnelling or a crossing off the line can make a real activation energy far lower, and a repulsive centre's field adds to it. Marcus's is (released − λ)²/4λ, for the mean relaxation energy λ, where the two are within twofold. A capture is inverted if it releases more than the final charge's relaxation energy. Light's energies are vertical ones, between the level and that band's edge. They're given where they lie in the gap and both charges keep the carrier on the defect, and don't show that it glows. A width is at half height, for a Gaussian. It takes one vibration along the line for all those in the cell, and so is narrower than they would give wherever soft and stiff ones both take part. A cross-section is for direct capture by many phonons alone, into one final structure, and is the coefficient over √(3kT/m), with the density-of-states mass. It leaves out capture through excited or hydrogen-like states, other vibrations, Auger capture and light, so a real one can be far larger. The carrier is taken to be in its band, though many oxides trap holes by themselves. A host's atom between the sites, with an empty site beside it, has sometimes just swung aside by about 1 Å, with its bonds whole. A small v is a vacancy.", "notes_with_values_in_HSE06_unless_they_name_another_method": ["In this host HSE06 traps a hole with no defect, about 0.12 eV from its band's edge. So a defect binds one only by as much as its level is deeper than that.", "Some of these results are doubtful; see the notes after them."], "band_gap_eV": {"HSE06": 2.6, "DD-r²SCAN": 3.52, "HISS": 3.55, "r²SCAN": 1.67}, "level_above_valence_band_eV": {"HSE06": 0.54, "DD-r²SCAN": 1.11, "HISS": 1.08, "r²SCAN": -0.03}, "distance_between_the_minima_u½Å": {"HSE06": 2.87, "DD-r²SCAN": 2.99, "HISS": 3.09, "r²SCAN": 2.04}, "longest_move_of_an_atom_Å": {"HSE06": 0.16, "DD-r²SCAN": 0.17, "HISS": 0.17, "r²SCAN": 0.12}, "part_of_each_relaxation_energy_from_ions_beyond_the_cell_eV": 0.22, "states": [{"charge": 2, "net_spin_μB": 2, "structure_in_HSE06": "One Ti lies on a 6-fold site of In, with 6 O at 1.79 to 2.16 Å. A 6-fold site of In is empty, 3.25 Å from the Ti. Of the host's other atoms, these have drawn together: O–O from 2.96 to 1.30 Å. Of the host's other atoms, these have drawn apart: In–O from 2.23 to 3.09 Å and In–O from 2.23 to 3.17 Å.", "relaxation_is_a_rough_one_from_an_extended_curve_in": "HSE06 and r²SCAN", "relaxation_energy_eV": {"HSE06": 0.89, "DD-r²SCAN": 1.04, "HISS": 1.19, "r²SCAN": 0.47}, "phonon_energy_meV": {"HSE06": 27, "DD-r²SCAN": 28, "HISS": 29, "r²SCAN": 22}, "Huang_Rhys_factor": {"HSE06": 28.0, "DD-r²SCAN": 33.0, "HISS": 37.0, "r²SCAN": 14.0}}, {"charge": 1, "net_spin_μB": 1, "structure_in_HSE06": "One Ti lies on a 6-fold site of In, with 6 O at 1.80 to 2.19 Å. A 6-fold site of In is empty, 3.24 Å from the Ti. Of the host's other atoms, these have drawn together: O–O from 2.96 to 1.30 Å. Of the host's other atoms, these have drawn apart: In–O from 2.23 to 3.10 Å and In–O from 2.23 to 3.17 Å.", "relaxation_energy_eV": {"HSE06": 1.09, "DD-r²SCAN": 1.17, "HISS": 1.27, "r²SCAN": 0.63}, "phonon_energy_meV": {"HSE06": 31, "DD-r²SCAN": 31, "HISS": 32, "r²SCAN": 29}, "Huang_Rhys_factor": {"HSE06": 31.0, "DD-r²SCAN": 33.0, "HISS": 36.0, "r²SCAN": 17.0}}], "electron_capture": {"reaction": "Ti_In–v_In(+2) + e⁻ → Ti_In–v_In(+1)", "centre": "attractive", "energy_released_eV": {"HSE06": 2.06, "DD-r²SCAN": 2.41, "HISS": 2.47, "r²SCAN": 1.7}, "barrier_rests_on_an_extended_curve_in": "HSE06 and r²SCAN", "Marcus's_barrier_eV": {"HSE06": 0.29, "DD-r²SCAN": 0.38, "HISS": 0.31, "r²SCAN": 0.6}, "emitted_light_eV": {"HSE06": 0.97, "DD-r²SCAN": 1.23, "HISS": 1.2, "r²SCAN": 1.07}, "its_width_at_0_K_eV": {"HSE06": 0.48, "DD-r²SCAN": 0.49, "HISS": 0.5, "r²SCAN": 0.41}, "absorbed_light_that_frees_the_carrier_eV": {"DD-r²SCAN": 3.45}, "doubts_on_the_cross_section": "An attractive centre often captures much faster through its hydrogen-like states.", "direct_multiphonon_cross_section_at_300_K_cm²": {"HSE06": 1.9e-16, "DD-r²SCAN": 1.2e-17, "HISS": 2.7e-17, "r²SCAN": 1.8e-17}, "its_range_among_the_hybrids_in_decades": 1.2, "in_HSE06": {"coupling_eV_per_u½Å": 0.063, "coupling_taken_at": "Ti_In–v_In(+2)", "Sommerfeld_factor_at_300_K": 14.0, "coefficient_at_300_K_cm³_per_s": 4.8e-09, "cross_section_cm²": {"150 K": 4.3e-17, "450 K": 5.7e-16}, "its_activation_energy_near_300_K_eV": 0.07}}, "hole_capture": {"reaction": "Ti_In–v_In(+1) + h⁺ → Ti_In–v_In(+2)", "centre": "repulsive", "energy_released_eV": {"HSE06": 0.54, "DD-r²SCAN": 1.11, "HISS": 1.08, "r²SCAN": -0.03}, "barrier_rests_on_an_extended_curve_in": "HSE06, DD-r²SCAN and r²SCAN", "barrier_on_the_curves_eV": {"HSE06": 0.04, "DD-r²SCAN": 0.0, "HISS": 0.0}, "Marcus's_barrier_eV": {"HSE06": 0.05, "DD-r²SCAN": 0.0, "HISS": 0.0, "r²SCAN": 0.15}, "emitted_light_eV": {"DD-r²SCAN": 0.07}, "absorbed_light_that_frees_the_carrier_eV": {"HSE06": 1.63, "DD-r²SCAN": 2.29, "HISS": 2.35, "r²SCAN": 0.6}, "doubts_on_the_cross_section": "A point charge overstates the repulsion of so heavy or weakly screened a carrier.", "direct_multiphonon_cross_section_at_300_K_cm²": {"HSE06": 4e-21, "DD-r²SCAN": 2.2e-20, "HISS": 1.7e-20, "r²SCAN": 2.9e-23}, "its_range_among_the_hybrids_in_decades": 0.7, "in_HSE06": {"coupling_eV_per_u½Å": 0.01, "coupling_taken_at": "Ti_In–v_In(+2)", "Sommerfeld_factor_at_300_K": 3.1e-06, "coefficient_at_300_K_cm³_per_s": 2.1e-14, "cross_section_cm²": {"150 K": 6.1e-23, "450 K": 2.8e-20}, "its_activation_energy_near_300_K_eV": 0.14}}, "agreement_between_methods": {"the_level_lies": {"in the gap's lower half": "HSE06, DD-r²SCAN and HISS", "outside the gap": "r²SCAN"}, "the_lower_barrier_on_the_curves_is": {"the hole's": "HSE06, DD-r²SCAN, HISS and r²SCAN"}, "the_electron's_capture_is": {"inverted": "HSE06, DD-r²SCAN, HISS and r²SCAN"}, "the_hole's_capture_is": {"not inverted": "HSE06, HISS and r²SCAN", "inverted": "DD-r²SCAN"}, "range_of_λ_among_the_hybrids_as_percent_of_its_mean": 22}, "atoms_in_HSE06": {"orbital_that_takes_the_carrier": "By Löwdin's projections at x = 0.5 and one k-point, which can make like atoms differ, it has 73% on O10 (mostly p), 6% on O9 (mostly p) and 5% on O11 (mostly p), and 3% on the half of the atoms that is furthest from the defect.", "bonds_and_near_distances_that_change_most_Å_from_+2_to_+1": ["O10–In1 2.262 → 2.094", "O10–In3 2.184 → 2.053", "O9–O10 2.916 → 3.037", "In2–O10 2.195 → 2.078", "In2–O14 2.133 → 2.217", "O9–O4 3.853 → 3.933", "O2–O10 3.457 → 3.521", "In3–O15 2.167 → 2.229", "O12–In3 2.177 → 2.237"], "shortest_distances_between_a_vacancy's_neighbours_Å": ["O–O 1.30 → 1.30 (2.96 in the perfect crystal)", "O–O 2.82 → 2.82 (2.83 in the perfect crystal)", "O–O 2.92 → 3.04 (2.83 in the perfect crystal)", "O–O 3.14 → 3.14 (2.81 in the perfect crystal)", "O–O 3.21 → 3.25 (2.81 in the perfect crystal)", "O–O 3.22 → 3.24 (2.81 in the perfect crystal)"], "columns": "atom | place at x = 0, in Å from the defect's middle | move to x = 1, in Å | moments at x = 0 and 1, in μB | Bader charges likewise", "nearest_atoms": ["Ti1 | -1.07 0.01 1.23 | 0.00 -0.01 -0.02 | 0.00 0.00 | 2.44 2.43", "O1 | 0.04 1.33 0.75 | 0.00 0.01 0.00 | 0.00 0.00 | -1.20 -1.21", "O2 | 2.82 0.41 -1.69 | 0.02 0.02 0.01 | 0.48 0.48 | -0.39 -0.39", "O3 | 2.82 -0.47 -0.74 | 0.01 0.02 0.01 | 0.45 0.45 | -0.41 -0.41", "O4 | -0.31 -1.40 0.14 | -0.01 0.00 0.03 | 0.01 0.00 | -1.26 -1.25", "O5 | -2.40 0.77 -0.02 | 0.00 0.01 0.01 | 0.00 0.00 | -1.31 -1.31", "O6 | 0.13 -0.87 2.68 | 0.01 -0.01 0.02 | 0.00 0.00 | -1.32 -1.32", "O7 | -2.04 1.32 2.63 | -0.01 0.01 0.01 | 0.00 0.00 | -1.31 -1.32", "O8 | -2.48 -1.30 2.20 | 0.00 0.01 0.00 | 0.00 0.00 | -1.32 -1.33", "O9 | -0.12 1.44 -2.47 | -0.01 0.07 -0.01 | 0.04 0.01 | -1.26 -1.27", "O10 | 0.18 -1.42 -2.97 | -0.03 -0.06 0.03 | 0.84 0.00 | -0.75 -1.27", "In1 | -1.16 -2.49 -1.49 | 0.07 0.02 -0.08 | 0.01 0.00 | 1.99 1.98", "In2 | -1.20 0.10 -3.75 | 0.12 -0.10 0.04 | 0.01 0.00 | 1.99 1.99", "In3 | 1.47 -2.97 -3.81 | -0.10 0.07 0.03 | 0.01 0.00 | 1.98 1.98", "O11 | 0.22 -4.02 -2.33 | -0.01 -0.13 -0.01 | 0.03 0.00 | -1.29 -1.31", "O12 | 3.01 -3.71 -2.46 | -0.02 0.01 0.00 | 0.00 0.00 | -1.30 -1.31", "O13 | -2.08 3.61 -2.41 | -0.02 0.02 0.00 | 0.00 0.00 | -1.31 -1.31", "O14 | -2.58 1.36 -4.77 | 0.05 -0.03 0.04 | 0.00 0.00 | -1.31 -1.31", "O15 | 2.63 -4.14 -5.21 | -0.03 0.03 0.02 | 0.00 0.00 | -1.31 -1.31"]}, "curves_in_HSE06": {"columns": "x | Q in u½Å | the cell's energy in eV above its own minimum, of Ti_In–v_In(+2) | of Ti_In–v_In(+1). Brackets mark a point that the curve leaves out, as one charge's electrons are changing their state there or before it, and a dash one that wasn't obtained.", "points": ["-1.95 | -5.60 | 2.589 | –", "-1.41 | -4.06 | 1.391 | –", "-0.92 | -2.63 | 0.594 | (2.825)", "-0.44 | -1.27 | 0.141 | 1.721", "0.00 | 0.00 | 0.000 | 0.867", "0.25 | 0.72 | 0.045 | 0.500", "0.50 | 1.44 | 0.177 | 0.228", "0.75 | 2.15 | 0.381 | 0.059", "1.00 | 2.87 | (0.611) | 0.000", "1.39 | 3.99 | (0.930) | 0.152", "1.77 | 5.08 | – | 0.616", "2.14 | 6.14 | – | 1.418", "2.51 | 7.22 | – | 2.622"]}, "host_crystal": {"primitive_cell_Å": ["5.0785 5.0785 5.0785", "5.0785 -5.0785 -5.0785", "-5.0785 5.0785 -5.0785"], "supercell_matrix": [[-1, 1, 0], [-1, -1, -2], [-1, -2, -1]], "nearest_image_Å": 14.4, "means_over_directions_in_r²SCAN": {"optical_permittivity": 4.31, "static_permittivity": 10.5, "mean_longitudinal_optical_phonon_meV": 70}, "masses_of_one_band_and_valley_in_HSE06": {"electron": {"density_of_states": 0.22, "harmonic_mean": 0.22}, "hole": {"density_of_states": 5.0, "harmonic_mean": 4.4}}}, "notes_on_the_results": {"notes_with_values_in_HSE06_unless_they_name_another_method": ["The search for starts, in HSE06 or r²SCAN, met a state a little under its own lowest Ti_In–v_In(+2), at this charge or another, in which the host had rearranged further or another defect had formed. That state wasn't taken as a start.", "In r²SCAN the level lies outside the gap, so one of the two charges would give up its carrier to a band."]}, "run_times": ["HSE06 relaxation and search for lower electronic states in our DFT code, 3 runs (159 atoms): 29 to 50 s each on one H100.", "HSE06 in our DFT code: both charges' relaxations, the points of both curves, and the searches for lower electronic states (159 atoms): 283 s on one H100.", "HSE06 relaxation of the perfect supercell, and band edges in the primitive cell, in our DFT code (160 atoms): 18 s on one H200.", "HSE06 electron–phonon couplings with the band edges in our DFT code (159 atoms): 294 s on one H100.", "DD-r²SCAN in our DFT code: both charges' relaxations, the points of both curves, and the searches for lower electronic states (159 atoms): 412 s on one H100.", "DD-r²SCAN relaxation of the perfect supercell, and band edges in the primitive cell, in our DFT code (160 atoms): 17 s on one H100.", "HISS in our DFT code: both charges' relaxations, the points of both curves, and the searches for lower electronic states (159 atoms): 386 s on one H100.", "HISS relaxation of the perfect supercell, and band edges in the primitive cell, in our DFT code (160 atoms): 38 s on one H200.", "r²SCAN in our DFT code: both charges' relaxations, the points of both curves, and the searches for lower electronic states (159 atoms): 1,460 s on 32 vCPUs (AMD EPYC 9755).", "r²SCAN relaxation of the perfect supercell, and band edges in the primitive cell, in our DFT code (160 atoms): 28 s on 32 vCPUs (AMD EPYC)."]}